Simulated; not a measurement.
{"formula": "Ag2Cr2O7", "space_group": "C2/m", "property": "Bader charges", "method": {"name": "r²SCAN, with Bader's analysis of the density", "program": "our DFT code", "known_error": "In our tests on over 100 crystals, our DFT code's and VASP's mean charges of an element differed by 0.01 e in the median, and by about 0.3 e at most, in perchlorates, where our DFT code's match a calculation with all the electrons."}, "notes": ["Sites are numbered by element in the order of the structure's list, and are given only where an element's atoms differ by 0.05 e or more.", "A Bader charge is not an oxidation state: in a salt it's usually smaller, and in an alloy it also counts how the atoms share the space.", "Our own script averages the atoms' charges, and gives any maximum of the density on a bond between two like atoms of a non-metal or metalloid to those atoms.", "The remaining notes are on the crystal's structure and ground state.", "The gap in r²SCAN is typically 20 to 30% too narrow, by our tests."], "caution": "The crystal's structure or ground state is in some doubt; see the notes after the results.", "structure": {"cell": {"a": 7.337, "b": 9.063, "c": 4.885, "beta": 103.05}, "sites": [["Ag", "4g", 0, 0.3042, 0], ["Cr", "4i", 0.2157, 0, 0.4097], ["O", "2c", 0, 0, 0.5], ["O", "4i", 0.3775, 0, 0.6987], ["O", "8j", 0.23, 0.147, 0.2245]], "relaxed_in": "r²SCAN", "starting_structure": "a calculated one from the Alexandria database"}, "values": {"mean_charges_e": {"Ag": 0.91, "Cr": 2.18, "O": -0.88}, "charges_of_unlike_sites_e": {"O1": -1.01, "O2": -0.86, "O3": -0.86}, "mean_basin_volumes_Å3": {"Ag": 18.2, "Cr": 7.3, "O": 15.3}}, "ground_state": {"method": "r²SCAN", "program": "our DFT code", "energy_above_hull_meV_per_atom": 0, "magnetic_order": "none"}, "notes_on_the_results": {"notes": ["The remaining notes are on the crystal's structure and ground state.", "The crystal's relaxation moved far from the starting structure.", "The crystal's relaxation began in space group C2/c with 22 atoms in the primitive cell, and ended within 0.03 Å of the higher symmetry of space group C2/m."]}, "run_times": {"this_property": ["Our DFT code, r²SCAN single point with Bader charges (11 atoms, 256 k-points): 23 s on 4 vCPUs (AMD EPYC)."]}}